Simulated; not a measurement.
{"material": "amorphous Zr₀.₇P₀.₃O₁.₃₁N₀.₅₆ on monolayer WSe₂", "family": "amorphous insulators on monolayer channels", "design": {"channel": "WSe2", "host": "Zr", "guest": "P", "share": 0.3, "nitrogen": 0.3}, "what": "one periodic stack of amorphous Zr₀.₇P₀.₃O₁.₃₁N₀.₅₆ and monolayer WSe₂, with two interfaces", "formula": "W12Zr30H8N25O59P13Se24", "method": "A stack is periodic, with one perfect trigonal prismatic sheet of 12 formula units between the two faces of a film of the insulator. The film was melted and quenched alone by the learned potential PET-MAD, with every mass set to 25 u, and four hydrogens on each face, which extra anions balance (two H₂O in an oxide). Restraints kept it within 21 Å, the anions apart, and each hydrogen on an anion near its face. That potential, with D3's dispersion, laid the sheet on the film and set the stack's height. Then r²SCAN+rVV10 relaxed its atoms for up to about eight steps at Γ, and r²SCAN at one other k-point lined up the sheet and the film's middle by the potentials at their atoms. The insulator's edges are medians over 6 cells of the glass alone, which PET-MAD quenched and r²SCAN relaxed. They are from PBE0 with 1/ε∞ of exact exchange, in one snapshot of PET-MAD's zero-point and 300 K vibrations. The sheet is cut from the 2H crystal, as r²SCAN+rVV10 relaxes that. Its edges are the free sheet's in HSE06, each moved as spin–orbit coupling moves r²SCAN's. The code is our DFT code, but for the crystal, the spin–orbit shifts and the glass's ε∞, which are VASP's. VASP is version 6.6.1, in our patched build r9 for the channel, and its unpatched build for the permittivity. Stacks and cells of the glass are tested by their structures, with limits of our own, and those that fail are left out of the means. A stack fails if its film flew apart in the melt, if its film is polarised, if it holds a molecule of N₂, or if it partly crystallised. A cell of the glass fails for either of the last two reasons, and also counts as partly crystallised if neighbouring cations' bond-order vectors q₆ overlap by over 0.5 on average. One with a bond between two anions is also run in r²SCAN on 2×2×2 k-points, and fails unless it has a gap of at least 0.5 eV there. Any that fail several tests are counted under only one. The method's own check against measurements was made without these tests. A film counts as polarised if its ions' formal charges, such as −2 for O, add up to a dipole of over 15 e Å, or if its potential varies by over 1 eV with depth. That potential is r²SCAN's at the atoms, less the bulk glass's, averaged over each of six layers 3 Å deep, and without the part that the two surfaces share in the median of this design's films. In 2 of the 6 cells of the glass that count, the conduction edge passes over a different number of empty levels in the snapshot than at rest, so its shift with the vibrations is partly a change of level. In 1 of the 6 stacks that count, a cation is bonded to only a few of the film's anions, all on one side, and so may be reduced.", "check_against_measurements": {"summary": "This method failed its check, against 20 barriers for holes by photoemission on MoS₂ and WS₂ of one or more layers. A change of insulator was 1.31 eV off (root mean square), where 0.5 was allowed and predicting no change gives 1.28. The values were 1.0 eV off, and the worst, one each of TiO₂ and ZnO, 2.5 eV. Three changes of channel on silica were 0.95 eV off, against 0.57. Six conduction edges by internal photoemission were from 0.4 eV too low to 1.4 eV too high. These figures are from before hydrogen was tethered to the anions in the melt. The channel's gap, which the barrier for electrons subtracts, is unchecked, as are the density, the permittivity and the bonds.", "properties": {}}, "caveats": ["A stack has a gap if r²SCAN gives it over 0.3 eV at its one k-point. The others are averaged in, and the mean is unsound if they are the majority.", "By our own rule, a cell is partly crystallised if its cations' strongest Bragg peak is over half a perfect crystal's. Glassy ones have 0.15 to 0.4 of it, and some lie between.", "The hybrid's gaps of these glasses can miss those of real films by about 2 eV either way. Silica's is 9.9 eV against a measured 8.9 (Afanas'ev and Stesmans, 2000).", "The quick quench leaves defects in some films, such as molecules of water, or silicon with under four anions."], "caution": "Some of these results are doubtful; see the notes after them.", "this_stack": {"electron_barrier_ev": 1.064, "hole_barrier_ev": 1.655, "r2scan_gap_at_one_k_point_ev": 2.274}, "mean_of_all_stacks": {"electron_barrier_ev": 0.935, "hole_barrier_ev": 1.784, "percent_with_a_gap": 83.333}, "stacks_in_the_mean": "6 of 16", "partly_crystallised": false, "strongest_bragg_peak_of_the_cations": 0.295, "closest_pair_across_without_hydrogen": {"atoms": "Se–O", "angstrom": 3.08}, "hydrogens_on_no_anion": 0, "oxygens_with_two_or_more_hydrogens": 1, "quench_ps": 15.0, "structure_from_learned_potential": {"lattice_angstrom": [[11.424, 0.0, 0.0], [-5.712, 9.894, 0.0], [0.0, 0.0, 25.27]], "sites_fractional": [["W", 0.1552, 0.6532, 0.0693], ["Se", 0.8201, 0.3182, 0.0053], ["Se", 0.8217, 0.3191, 0.1353], ["W", 0.3215, 0.9864, 0.0691], ["Se", 0.9884, 0.6524, 0.0034], ["Se", 0.989, 0.6536, 0.1354], ["W", 0.1549, 0.1529, 0.069], ["Se", 0.8221, 0.8199, 0.0032], ["Se", 0.8224, 0.8199, 0.1341], ["W", 0.3215, 0.4863, 0.0691], ["Se", 0.9886, 0.1538, 0.0032], ["Se", 0.9885, 0.153, 0.135], ["W", 0.4882, 0.82, 0.0691], ["Se", 0.1546, 0.4862, 0.0034], ["Se", 0.1551, 0.4865, 0.1352], ["W", 0.4871, 0.3183, 0.069], ["Se", 0.1552, 0.9864, 0.003], ["Se", 0.1551, 0.9866, 0.1349], ["W", 0.6548, 0.6532, 0.0688], ["Se", 0.3217, 0.3197, 0.0031], ["Se", 0.3211, 0.3195, 0.1348], ["W", 0.8219, 0.987, 0.0689], ["Se", 0.4883, 0.6532, 0.0032], ["Se", 0.4882, 0.6531, 0.1346], ["W", 0.653, 0.1517, 0.0698], ["Se", 0.3216, 0.8196, 0.0031], ["Se", 0.3216, 0.82, 0.1351], ["W", 0.8225, 0.4868, 0.0698], ["Se", 0.4882, 0.1526, 0.0032], ["Se", 0.487, 0.1526, 0.1354], ["W", 0.9893, 0.8199, 0.069], ["Se", 0.6555, 0.4861, 0.0035], ["Se", 0.6545, 0.4857, 0.1343], ["W", 0.9891, 0.3197, 0.0696], ["Se", 0.6548, 0.9866, 0.0034], ["Se", 0.6551, 0.986, 0.1351], ["O", 0.0022, 0.418, 0.5703], ["P", 0.9231, 0.3549, 0.3033], ["Zr", 0.0984, 0.804, 0.4874], ["Zr", 0.53, 0.7814, 0.4022], ["O", 0.6019, 0.558, 0.2528], ["Zr", 0.0089, 0.5579, 0.4015], ["N", 0.7061, 0.6831, 0.7318], ["N", 0.6222, 0.6779, 0.3579], ["O", 0.6178, 0.389, 0.3173], ["O", 0.5071, 0.9447, 0.6266], ["Zr", 0.7189, 0.8939, 0.518], ["O", 0.5095, 0.2226, 0.7534], ["O", 0.8343, 0.5434, 0.3655], ["O", 0.0173, 0.6586, 0.5512], ["N", 0.9175, 0.6457, 0.7442], ["O", 0.2867, 0.3173, 0.2958], ["O", 0.6403, 0.8242, 0.6705], ["N", 0.4784, 0.1232, 0.5386], ["Zr", 0.3638, 0.2152, 0.6833], ["O", 0.6039, 0.1468, 0.4156], ["O", 0.3901, 0.3934, 0.7224], ["N", 0.377, 0.6078, 0.6985], ["Zr", 0.7575, 0.6587, 0.4195], ["O", 0.8934, 0.8278, 0.3777], ["Zr", 0.775, 0.8617, 0.3245], ["O", 0.1327, 0.9292, 0.555], ["Zr", 0.3193, 0.9822, 0.5857], ["N", 0.382, 0.8327, 0.396], ["N", 0.7892, 0.2538, 0.3415], ["P", 0.3022, 0.1429, 0.41], ["O", 0.9294, 0.3782, 0.8939], ["Zr", 0.0613, 0.1074, 0.4568], ["P", 0.7833, 0.6389, 0.7692], ["N", 0.3217, 0.4005, 0.6264], ["O", 0.4342, 0.6378, 0.4585], ["O", 0.932, 0.7427, 0.2831], ["P", 0.0727, 0.2175, 0.6991], ["O", 0.7096, 0.7515, 0.4741], ["O", 0.6863, 0.805, 0.2504], ["O", 0.9772, 0.524, 0.6734], ["O", 0.1464, 0.9173, 0.807], ["Zr", 0.7209, 0.4119, 0.6288], ["N", 0.2125, 0.7391, 0.7536], ["O", 0.1625, 0.1623, 0.715], ["O", 0.1223, 0.5939, 0.4692], ["N", 0.3917, 0.6943, 0.8], ["Zr", 0.3987, 0.4274, 0.4657], ["O", 0.5991, 0.4608, 0.4291], ["O", 0.0187, 0.9238, 0.4705], ["P", 0.6399, 0.2071, 0.5496], ["O", 0.2449, 0.1081, 0.622], ["O", 0.1917, 0.8178, 0.6471], ["P", 0.2778, 0.8825, 0.3832], ["N", 0.1625, 0.0894, 0.3776], ["P", 0.3658, 0.8133, 0.7769], ["O", 0.2671, 0.9289, 0.3261], ["O", 0.3649, 0.1896, 0.8598], ["P", 0.5785, 0.0891, 0.6526], ["N", 0.8569, 0.3677, 0.4386], ["O", 0.6951, 0.1377, 0.5114], ["O", 0.1359, 0.4102, 0.8213], ["O", 0.0822, 0.1704, 0.5417], ["O", 0.4486, 0.1035, 0.6514], ["Zr", 0.4661, 0.745, 0.6255], ["N", 0.6465, 0.1221, 0.7081], ["Zr", 0.9033, 0.4669, 0.5113], ["N", 0.1175, 0.7795, 0.3964], ["O", 0.9828, 0.2684, 0.282], ["Zr", 0.0981, 0.2025, 0.327], ["Zr", 0.7935, 0.1535, 0.4229], ["N", 0.7241, 0.2408, 0.8018], ["O", 0.7323, 0.9395, 0.7734], ["N", 0.5291, 0.3702, 0.634], ["Zr", 0.7983, 0.5417, 0.2847], ["P", 0.8834, 0.0277, 0.7818], ["Zr", 0.0631, 0.8896, 0.333], ["O", 0.9424, 0.1538, 0.736], ["O", 0.5261, 0.7862, 0.5504], ["O", 0.8627, 0.0596, 0.4773], ["P", 0.6567, 0.2361, 0.7473], ["O", 0.8343, 0.8945, 0.583], ["Zr", 0.7777, 0.7575, 0.6497], ["Zr", 0.3472, 0.0679, 0.8032], ["O", 0.4707, 0.874, 0.7315], ["Zr", 0.0483, 0.0191, 0.5957], ["O", 0.2793, 0.0299, 0.7262], ["O", 0.9822, 0.8825, 0.665], ["Zr", 0.5662, 0.7608, 0.7463], ["O", 0.4299, 0.2407, 0.3763], ["O", 0.0289, 0.1826, 0.6407], ["N", 0.7476, 0.3885, 0.7164], ["N", 0.286, 0.2165, 0.4618], ["O", 0.3479, 0.4357, 0.3908], ["N", 0.2669, 0.6121, 0.59], ["Zr", 0.1431, 0.3612, 0.5742], ["Zr", 0.2109, 0.5549, 0.7613], ["Zr", 0.1072, 0.6328, 0.6117], ["N", 0.3185, 0.0113, 0.4259], ["O", 0.7093, 0.9618, 0.3668], ["Zr", 0.9075, 0.2954, 0.825], ["O", 0.0372, 0.4574, 0.3423], ["P", 0.9022, 0.5002, 0.7271], ["O", 0.2393, 0.4349, 0.5077], ["N", 0.1561, 0.3827, 0.7031], ["O", 0.4754, 0.444, 0.543], ["Zr", 0.458, 0.4274, 0.3342], ["O", 0.3995, 0.929, 0.8177], ["O", 0.9949, 0.195, 0.3959], ["P", 0.4782, 0.4573, 0.6027], ["Zr", 0.3078, 0.6626, 0.5081], ["N", 0.6829, 0.1979, 0.6109], ["P", 0.3195, 0.4509, 0.6878], ["N", 0.3027, 0.8467, 0.5188], ["O", 0.8028, 0.6085, 0.6251], ["O", 0.9799, 0.4584, 0.7662], ["N", 0.7163, 0.3707, 0.5446], ["O", 0.9059, 0.6294, 0.4626], ["O", 0.9112, 0.1148, 0.8313], ["N", 0.8831, 0.4364, 0.2636], ["O", 0.6007, 0.9237, 0.4602], ["Zr", 0.6664, 0.3354, 0.3896], ["Zr", 0.1151, 0.8493, 0.7193], ["O", 0.7461, 0.5958, 0.8243], ["O", 0.5598, 0.6115, 0.6167], ["Zr", 0.4736, 0.0024, 0.4727], ["O", 0.9835, 0.0106, 0.2997], ["O", 0.9574, 0.952, 0.7766], ["H", 0.734, 0.8458, 0.2179], ["H", 0.6326, 0.6626, 0.2488], ["H", 0.5725, 0.5179, 0.2179], ["H", 0.7206, 0.1791, 0.3174], ["H", 0.4153, 0.2807, 0.8725], ["H", 0.1856, 0.4235, 0.8536], ["H", 0.862, 0.3874, 0.9131], ["H", 0.0763, 0.9433, 0.8098]]}, "structure_after_r2scan": {"lattice_angstrom": [[11.424, 0.0, 0.0], [-5.712, 9.894, 0.0], [0.0, 0.0, 25.27]], "sites_fractional": [["W", 0.1677, 0.6407, 0.0777], ["Se", 0.8345, 0.307, 0.0123], ["Se", 0.8348, 0.3068, 0.1441], ["W", 0.3345, 0.9747, 0.0775], ["Se", 0.001, 0.6404, 0.0114], ["Se", 0.0018, 0.6415, 0.144], ["W", 0.1675, 0.1406, 0.0774], ["Se", 0.8346, 0.8075, 0.0113], ["Se", 0.8347, 0.8077, 0.143], ["W", 0.3339, 0.474, 0.0772], ["Se", 0.0015, 0.1416, 0.0111], ["Se", 0.0013, 0.1406, 0.1439], ["W", 0.501, 0.8078, 0.077], ["Se", 0.1672, 0.4741, 0.0114], ["Se", 0.168, 0.4742, 0.144], ["W", 0.5011, 0.3072, 0.0776], ["Se", 0.1678, 0.9742, 0.0112], ["Se", 0.1678, 0.9743, 0.1438], ["W", 0.6675, 0.6407, 0.0772], ["Se", 0.3345, 0.3073, 0.0113], ["Se", 0.3343, 0.3077, 0.1435], ["W", 0.835, 0.9751, 0.077], ["Se", 0.5008, 0.6406, 0.011], ["Se", 0.5, 0.6408, 0.1428], ["W", 0.6674, 0.1414, 0.0776], ["Se", 0.3338, 0.8076, 0.0113], ["Se", 0.3349, 0.8079, 0.1435], ["W", 0.8356, 0.4742, 0.078], ["Se", 0.501, 0.1413, 0.0112], ["Se", 0.5008, 0.1411, 0.1439], ["W", 0.0017, 0.8075, 0.0774], ["Se", 0.6686, 0.4739, 0.0116], ["Se", 0.6689, 0.4744, 0.1437], ["W", 0.0015, 0.3074, 0.0779], ["Se", 0.6678, 0.9752, 0.0111], ["Se", 0.668, 0.975, 0.143], ["O", 0.0019, 0.422, 0.5682], ["P", 0.9188, 0.3631, 0.2999], ["Zr", 0.0976, 0.8073, 0.4857], ["Zr", 0.527, 0.7858, 0.3989], ["O", 0.5793, 0.5484, 0.257], ["Zr", 0.0069, 0.5639, 0.399], ["N", 0.7067, 0.6886, 0.7301], ["N", 0.6245, 0.6829, 0.3577], ["O", 0.6135, 0.3854, 0.3154], ["O", 0.5075, 0.9473, 0.6242], ["Zr", 0.717, 0.8951, 0.5158], ["O", 0.5104, 0.227, 0.7505], ["O", 0.8291, 0.5474, 0.3628], ["O", 0.0161, 0.6617, 0.549], ["N", 0.9182, 0.6522, 0.7428], ["O", 0.2787, 0.3148, 0.2914], ["O", 0.64, 0.8275, 0.6688], ["N", 0.4781, 0.1266, 0.5358], ["Zr", 0.3622, 0.2173, 0.68], ["O", 0.6029, 0.1495, 0.4122], ["O", 0.3905, 0.395, 0.7199], ["N", 0.3751, 0.6084, 0.6972], ["Zr", 0.7557, 0.6618, 0.4176], ["O", 0.8934, 0.8365, 0.378], ["Zr", 0.7746, 0.8616, 0.324], ["O", 0.1309, 0.9294, 0.5536], ["Zr", 0.3181, 0.9854, 0.5833], ["N", 0.3789, 0.8367, 0.3911], ["N", 0.7878, 0.2586, 0.3387], ["P", 0.2972, 0.1457, 0.4065], ["O", 0.9024, 0.3877, 0.8952], ["Zr", 0.0571, 0.1091, 0.4541], ["P", 0.7813, 0.6404, 0.7674], ["N", 0.3189, 0.4025, 0.6245], ["O", 0.4323, 0.6405, 0.4554], ["O", 0.9047, 0.7498, 0.2829], ["P", 0.0711, 0.2178, 0.6976], ["O", 0.7087, 0.7524, 0.473], ["O", 0.6555, 0.7936, 0.2512], ["O", 0.984, 0.5328, 0.6739], ["O", 0.1444, 0.9185, 0.8028], ["Zr", 0.7193, 0.4143, 0.6267], ["N", 0.2118, 0.7412, 0.7503], ["O", 0.1613, 0.1626, 0.7134], ["O", 0.1225, 0.5984, 0.4663], ["N", 0.3922, 0.701, 0.7975], ["Zr", 0.398, 0.4325, 0.4617], ["O", 0.5973, 0.4617, 0.4281], ["O", 0.0166, 0.9273, 0.4701], ["P", 0.6397, 0.21, 0.5471], ["O", 0.2434, 0.1116, 0.619], ["O", 0.1935, 0.8211, 0.6437], ["P", 0.2737, 0.8862, 0.3795], ["N", 0.1563, 0.0904, 0.3742], ["P", 0.3652, 0.8178, 0.7732], ["O", 0.2597, 0.9302, 0.3224], ["O", 0.3598, 0.1983, 0.8552], ["P", 0.5775, 0.0917, 0.6501], ["N", 0.8577, 0.3722, 0.4363], ["O", 0.6938, 0.1413, 0.5082], ["O", 0.1337, 0.4198, 0.8236], ["O", 0.0792, 0.1723, 0.539], ["O", 0.4478, 0.1061, 0.648], ["Zr", 0.4647, 0.7471, 0.6238], ["N", 0.6453, 0.1264, 0.7056], ["Zr", 0.903, 0.4722, 0.509], ["N", 0.1136, 0.7843, 0.3935], ["O", 0.9807, 0.2788, 0.2778], ["Zr", 0.0905, 0.2067, 0.3229], ["Zr", 0.7946, 0.161, 0.4202], ["N", 0.7238, 0.2437, 0.7995], ["O", 0.7299, 0.9448, 0.7738], ["N", 0.5274, 0.3716, 0.6302], ["Zr", 0.7843, 0.5442, 0.2819], ["P", 0.8816, 0.0347, 0.7816], ["Zr", 0.0588, 0.8943, 0.3301], ["O", 0.9385, 0.1516, 0.7329], ["O", 0.5253, 0.7862, 0.5491], ["O", 0.8576, 0.0606, 0.4737], ["P", 0.6571, 0.2408, 0.7449], ["O", 0.8332, 0.8952, 0.5808], ["Zr", 0.7776, 0.7603, 0.6475], ["Zr", 0.3434, 0.0727, 0.8003], ["O", 0.4693, 0.8763, 0.7274], ["Zr", 0.0463, 0.0218, 0.593], ["O", 0.2806, 0.0326, 0.7228], ["O", 0.9814, 0.8847, 0.6629], ["Zr", 0.568, 0.7664, 0.7445], ["O", 0.4241, 0.2426, 0.3724], ["O", 0.0287, 0.1851, 0.6389], ["N", 0.7505, 0.3938, 0.7145], ["N", 0.2819, 0.221, 0.4579], ["O", 0.3499, 0.443, 0.3862], ["N", 0.2658, 0.6141, 0.5877], ["Zr", 0.143, 0.3643, 0.5715], ["Zr", 0.2107, 0.5573, 0.7606], ["Zr", 0.1062, 0.6344, 0.6096], ["N", 0.3161, 0.0152, 0.4223], ["O", 0.7063, 0.9617, 0.3652], ["Zr", 0.9036, 0.306, 0.8276], ["O", 0.0323, 0.4653, 0.3389], ["P", 0.9046, 0.5067, 0.7265], ["O", 0.2368, 0.4376, 0.5045], ["N", 0.1549, 0.3831, 0.703], ["O", 0.4717, 0.4496, 0.5405], ["Zr", 0.4513, 0.4237, 0.3285], ["O", 0.3979, 0.9349, 0.8129], ["O", 0.9925, 0.1997, 0.3928], ["P", 0.4757, 0.4606, 0.6002], ["Zr", 0.3077, 0.6658, 0.5059], ["N", 0.6825, 0.2002, 0.6082], ["P", 0.3178, 0.4519, 0.6863], ["N", 0.3019, 0.8503, 0.5162], ["O", 0.8033, 0.6106, 0.6229], ["O", 0.9792, 0.4639, 0.7667], ["N", 0.7162, 0.3735, 0.5423], ["O", 0.9054, 0.6318, 0.4599], ["O", 0.9105, 0.1265, 0.8297], ["N", 0.8779, 0.4457, 0.2608], ["O", 0.5919, 0.9204, 0.4593], ["Zr", 0.6618, 0.3375, 0.3875], ["Zr", 0.1163, 0.8513, 0.716], ["O", 0.7404, 0.5876, 0.8211], ["O", 0.5584, 0.6135, 0.6157], ["Zr", 0.4718, 0.0069, 0.4698], ["O", 0.979, 0.0161, 0.2964], ["O", 0.9536, 0.9567, 0.7787], ["H", 0.6942, 0.8287, 0.2164], ["H", 0.618, 0.689, 0.2499], ["H", 0.5375, 0.5012, 0.2246], ["H", 0.7185, 0.1828, 0.3151], ["H", 0.4072, 0.2917, 0.8655], ["H", 0.1852, 0.4204, 0.8538], ["H", 0.8354, 0.4102, 0.9057], ["H", 0.0715, 0.9406, 0.8068]]}, "definitions": "The barrier for holes is the channel's valence edge less the insulator's, and that for electrons is the insulator's conduction edge less the channel's. By our own rule, the glass's valence edge passes over one filled level for every 20 anions, which in oxides usually puts it 0.2 to 0.7 eV under the highest, and with nitrogen can put it further. Its conduction edge passes over up to as many empty levels that are spread over fewer than ten atoms.", "notes_on_the_results": {"caveats": ["The barriers rest on the dipoles of the film's faces, which the potential and the assumed amount of hydrogen set, and the standard errors leave that out. The potential feels no long-range field, and nothing keeps a film unpolarised. So a stack's barriers are for the film's middle, between faces whose own can differ by up to 1 eV in the stacks that count. An insulator that is grown on a sheet may meet it quite differently, and its screening of the sheet's gap isn't included."]}, "run_times": ["r²SCAN and HSE06 on the channel in our DFT code, 2 runs (3 to 12 atoms): 24 to 45 s each on 16 vCPUs (AMD EPYC, Intel Xeon).", "melt, quench and vibrations of the glass with PET-MAD, 6 runs (106 atoms): 2,125 to 3,042 s each on 4 vCPUs (AMD EPYC).", "r²SCAN relaxation of the glass in our DFT code, 6 runs (106 atoms): 198 to 1,381 s each on 16 vCPUs (AMD EPYC, Intel Xeon).", "levels of the glass in our DFT code, once with HSE06 and twice with dielectric-dependent PBE0, 6 runs (106 atoms): 187 to 373 s each on 16 vCPUs (AMD EPYC).", "melt and quench of the film with PET-MAD, 16 runs (135 atoms): 894 to 3,313 s each on 4 vCPUs (AMD EPYC, Intel Xeon).", "relaxation of the sheet on the film with PET-MAD and D3, 16 runs (171 atoms): 545 to 846 s each on 4 vCPUs (AMD EPYC).", "r²SCAN+rVV10 relaxation of the stack in our DFT code, 16 runs (171 atoms): 83 to 213 s each on 16 vCPUs (AMD EPYC, Intel Xeon)."]}